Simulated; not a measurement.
{"formula": "NaTlV2Cl8", "space_group": "R-3", "property": "relaxed structure and formation energy", "method": {"name": "r²SCAN+U+rVV10 (U = 1 eV on V)", "program": "our DFT code", "known_error": "On oxides and halides with a U in our tests, it missed measured formation enthalpies by 0.03 eV per atom and volumes by 2% on average. Its competing phases and elements may have used any of our builds. Put on one zero, their energies agreed within 0.13 meV per atom in nine of ten, but about one magnetic run in fifty ended in another state."}, "notes": ["A learned potential took the relaxation's first steps, and DFT finished it. No distortion of lower symmetry was looked for, except any that an order of spins or orbitals brings, so the crystal may be unstable against one.", "The values with spin–orbit coupling rest on a further run, with no atom moved and the spins started along c. All the others leave it out. In our tests on six compounds, our DFT code and VASP differed by 0.01 eV per atom on average in the coupling's effect on the formation energy.", "The hull is built from a list of measured and predicted phases of these elements, in the same method. Most of those were relaxed by a learned potential and then loosely by DFT, which in a few left the potential's cell as it was.", "The energies of the metals with a U, and of O₂, F₂ and Cl₂, each have a shift that is fitted to measured formation enthalpies.", "A label such as Cl1 counts that element's sites, in the structure's order.", "The formation energy is relative to bcc Na, hcp Tl, V's fitted energy and Cl₂'s fitted energy.", "Our list of phases has no other structure of this formula, so none was compared.", "In our tests on five chlorides and bromides, the gap in r²SCAN with a U was up to 1.5 eV too narrow.", "r²SCAN+U+rVV10 can choose the wrong magnetic order, or give one to a crystal that really has none."], "caution": "Some of these results are doubtful; see the notes after them.", "structure": {"cell": {"a": 6.422, "c": 26.837}, "sites": [["Na", "3a", 0, 0, 0], ["Tl", "3b", 0, 0, 0.5], ["V", "6c", 0, 0, 0.2494], ["Cl", "6c", 0, 0, 0.1665], ["Cl", "18f", -0.0124, 0.3454, 0.9397]], "relaxed_in": "r²SCAN+U+rVV10 (U = 1 eV on V)", "before_relaxation": {"source": "a calculated one from the Alexandria database", "space_group": "R-3", "cell": {"a": 6.613, "c": 28.177}, "sites": [["Na", "3a", 0, 0, 0], ["Tl", "3b", 0, 0, 0.5], ["V", "6c", 0, 0, 0.2495], ["Cl", "6c", 0, 0, 0.1706], ["Cl", "18f", 0.0002, 0.3521, 0.939]]}}, "values": {"formation_energy_eV_per_atom": -1.461, "energy_above_hull_meV_per_atom": 94, "band_gap_eV": 2.21, "gap_is_direct": true, "least_direct_gap_eV": 2.21, "density_g_per_cm3": 3.19, "volume_Å3_per_atom": 26.62, "magnetic_order": "ferromagnetic", "kind_of_order_is_decided_in_this_method": false, "net_moment_μB_per_formula_unit": 4.0, "formation_energy_with_spin_orbit_eV_per_atom": -1.444, "band_gap_with_spin_orbit_eV": 2.21, "dimensions_of_bonding": 3, "is_polar": false, "nearest_neighbours_Å": {"V–Cl": 2.22, "Na–Cl": 2.78, "Tl–Cl": 3.5}, "neighbours": {"Na": "6 Cl at 2.78 Å [NaCl₆ octahedron]", "Tl": "12 Cl (6 at 3.50 and 6 at 3.71 Å) [TlCl₁₂ cuboctahedron]", "V": "4 Cl (1 at 2.22 and 3 at 2.24 Å) [VCl₄ tetrahedron]", "Cl1": "1 V at 2.22 Å and 3 Tl at 3.71 Å", "Cl2": "1 V at 2.24 Å, 1 Na at 2.78 Å and 1 Tl at 3.50 Å"}, "lowest_mixture_of_other_formulas": [{"formula": "VCl3", "space_group": "P-1", "share_of_atoms": 0.444, "formation_energy_eV_per_atom": -1.498, "structure_is_from": "the Materials Project"}, {"formula": "Tl3V2Cl9", "space_group": "P6_3/mmc", "share_of_atoms": 0.389, "formation_energy_eV_per_atom": -1.391, "structure_is_by_analogy": true}, {"formula": "NaCl", "space_group": "Fm-3m", "share_of_atoms": 0.167, "formation_energy_eV_per_atom": -2.091, "structure_is_from": "the Materials Project"}], "energy_above_that_mixture_meV_per_atom": 94}, "notes_on_the_results": {"notes": ["The lowest orders that were compared lie within 1 meV per magnetic atom of each other, so in this method the crystal would order only below about 10 K, if at all, unless other pairs of spins couple more strongly.", "Through its 6 Cl, Na shares corners with 6 Tl and 6 V. Through its 12 Cl, Tl shares edges with 6 Tl and 6 V, and corners with 6 Na. Through its 4 Cl, V shares edges with 3 Tl, and corners with 3 Na.", "The magnetic order is undecided, since the lowest states are too close to rank with confidence.", "The gap depends on the order: in r²SCAN+U+rVV10 and on the same k-points, another state, with opposed spins and no net moment, has a gap that is 0.09 eV wider.", "Occupations of the d shells' natural orbitals, out of 1 for each spin, with U = 1 eV on V: V, majority 0.99 × 2, 0.24, 0.23 × 2 and minority 0.19, 0.18 × 2, 0.09 × 2.", "The electrons with a U may settle in several states, and this is the lowest that a search found in this cell.", "The band gap is direct, at a point near k = (0.4, −0.05, 1.3). Both edges of the gap belong to the majority spin. Here k is in the reciprocal axes of the conventional cell."]}, "run_times": {"relaxation_and_ground_state": ["The learned potential PET-OMat, first guess at the structure, which DFT may not use (12 atoms): 10 s on 4 vCPUs (AMD EPYC).", "Our DFT code, r²SCAN+U+rVV10 single point, 7 runs (12 atoms): from 4 s (32 k-points, light settings) to 10 s (32 k-points, spin-polarised, light settings) on 4 vCPUs (AMD EPYC), summing to 46 s.", "Our DFT code, r²SCAN+U+rVV10 single point, 6 runs (24 atoms, 16 k-points, spin-polarised, light settings): 4 to 7 s each on 16 vCPUs (AMD EPYC), summing to 33 s.", "Our DFT code, r²SCAN+U+rVV10 search for the lowest filling of the orbitals, 2 runs (12 atoms, 16 k-points, spin-polarised, light settings): 14 to 24 s each on 4 vCPUs (AMD EPYC).", "Our DFT code, r²SCAN+U+rVV10 relaxation, 4 runs (spin-polarised): from 9 s to 23 s (both of those: 12 atoms, 196 k-points, 2 steps) on 16 vCPUs, summing to 61 s.", "Our DFT code, r²SCAN+U+rVV10 single point with band energies, 4 runs (12 atoms, spin-polarised): from 4 s (25 k-points, bands at 17 k-points) to 21 s (196 k-points, bands at 53 k-points) on 16 vCPUs, summing to 40 s.", "Our DFT code, r²SCAN+U+rVV10+SOC single point with band energies (12 atoms, 25 k-points, bands at 17 k-points): 8 s on 16 vCPUs (AMD EPYC).", "Together these used 44 vCPU-minutes."]}}